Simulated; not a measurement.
{"formula": "ScAl", "space_group": "Pbcm", "property": "relaxed structure and formation energy", "method": {"name": "r²SCAN", "program": "dft", "known_error": "On alloys and other crystals with few anions or none in our tests, it missed measured formation enthalpies by 0.05 eV per atom and volumes by 1.5% on average. Its competing phases and elements may have used any of our builds. Put on one zero, their energies agreed within 0.13 meV per atom in nine of ten, but about one magnetic run in fifty ended in another state."}, "notes": ["A learned potential took the relaxation's first steps, and DFT finished it. No distortion of lower symmetry was looked for, except any that an order of spins or orbitals brings, so the crystal may be unstable against one.", "The hull is built from a list of measured and predicted phases of these elements, in the same method. Most of those were relaxed by a learned potential and then loosely by DFT, which in a few left the potential's cell as it was.", "In our tests the cohesive energies of 22 transition metals missed by 0.4 eV per atom on average, and a compound carries its elements' errors in proportion.", "The states at the Fermi level are averaged over about 0.1 eV.", "A label such as Sc1 counts that element's sites, in the structure's order.", "The formation energy is relative to hcp Sc (ferromagnetic in r²SCAN, unlike the real metal; the moments lower that metal by about 40 meV per Sc atom) and fcc Al."], "caution": "Some of these results are doubtful; see the notes after them.", "structure": {"cell": {"a": 5.542, "b": 10.795, "c": 5.321}, "sites": [["Sc", "4d", 0.1039, 0.1701, 0.25], ["Sc", "4d", 0.3458, 0.4824, 0.25], ["Al", "4c", 0.5677, 0.25, 0], ["Al", "4d", 0.1489, 0.9072, 0.25]], "relaxed_in": "r²SCAN", "before_relaxation": {"source": "a guess, made by putting other elements into another crystal's structure, and relaxing or resizing it with learned potentials", "space_group": "Pbcm", "cell": {"a": 5.539, "b": 10.811, "c": 5.345}, "sites": [["Sc", "4d", 0.1024, 0.1709, 0.25], ["Sc", "4d", 0.3457, 0.4815, 0.25], ["Al", "4c", 0.5683, 0.25, 0], ["Al", "4d", 0.1495, 0.9086, 0.25]]}}, "values": {"formation_energy_eV_per_atom": -0.46, "energy_above_hull_meV_per_atom": 19, "cohesive_energy_eV_per_atom": 4.27, "band_gap_eV": 0.0, "states_at_fermi_level_per_eV_per_atom": 0.79, "unenhanced_sommerfeld_coefficient_mJ_per_K2_per_mol_of_atoms": 1.87, "density_g_per_cm3": 3.0, "volume_Å3_per_atom": 19.9, "magnetic_order": "ferromagnetic", "kind_of_order_is_decided_in_this_method": false, "net_moment_μB_per_formula_unit": 0.23, "dimensions_of_bonding": 3, "is_polar": false, "nearest_neighbours_Å": {"Al–Al": 2.66, "Sc–Al": 2.85}, "neighbours": {"Sc1": "8 Al at 2.85 to 3.37 Å and 7 Sc at 3.17 to 3.66 Å", "Sc2": "8 Al at 2.86 to 3.22 Å and 7 Sc at 3.18 to 3.66 Å", "Al1": "4 Al (2 at 2.66 and 2 at 2.67 Å) and 8 Sc at 3.02 to 3.37 Å [icosahedron]", "Al2": "2 Al at 2.67 Å and 8 Sc at 2.85 to 3.12 Å"}, "lowest_mixture_of_other_formulas": [{"formula": "Sc2Al", "space_group": "P6_3/mmc", "share_of_atoms": 0.5, "formation_energy_eV_per_atom": -0.376, "structure_is_from": "the Materials Project"}, {"formula": "ScAl2", "space_group": "Fd-3m", "share_of_atoms": 0.5, "formation_energy_eV_per_atom": -0.53, "structure_is_from": "the Materials Project"}], "energy_above_that_mixture_meV_per_atom": -6}, "notes_on_the_results": {"notes": ["The crystal lies 19 meV per atom above another structure of this formula, one from OQMD in space group Pbam. That structure has a formation energy of −0.479 eV per atom and 19.4 Å³ per atom, and is listed with 8 atoms in its primitive cell. On its own mesh of k-points, that structure's gap is zero in r²SCAN.", "Another structure of this formula, one from the Materials Project in space group Pm-3m, lies 12 meV per atom below the crystal.", "The relaxed crystal is itself among the listed phases, one built by analogy with a form of LuAl.", "The magnetic order is undecided, since the lowest states are too close to rank with confidence. DFT often gives a metal weak moments that the real one lacks, so this one's may not be real."]}, "run_times": {"relaxation_and_ground_state": ["The learned potential PET-MAD, first guess at the structure, which DFT may not use (16 atoms): 17 s on 4 vCPUs (AMD EPYC).", "r²SCAN single point, 2 runs (16 atoms): 22 s (144 k-points, light settings) and 34 s (36 k-points, spin-polarised) on 4 vCPUs (Intel Xeon).", "r²SCAN single point, 8 runs (16 atoms): from 12 s to 80 s (both of those: 144 k-points, spin-polarised, light settings) on 16 vCPUs, summing to 3.9 min.", "r²SCAN relaxation (16 atoms, 144 k-points, spin-polarised, 4 steps): 15 s on 16 vCPUs (AMD EPYC).", "r²SCAN single point with band energies (16 atoms, 294 k-points, bands at 152 k-points, spin-polarised): 45 s on 16 vCPUs (Intel Xeon).", "Together these used 83 vCPU-minutes."]}}